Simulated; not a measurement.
{"formula": "Ba3AuIn", "space_group": "Fmmm", "property": "optical response and colour of a metal", "method": {"name": "r²SCAN", "program": "dft", "known_error": "In our tests on 21 metals, its reflectance near 633 nm missed the measured one by 4 percentage points in the median, but by 19 to 28 in copper, TiN and AuAl₂, and in an earlier test by 38 in VN."}, "notes": ["The spectrum is that of independent particles, without local fields or spin–orbit coupling. The free electrons' damping isn't calculated, but taken as 0.1 eV. The transitions between bands are smeared by 0.1 eV, and their lifetimes, which would smooth peaks and dips, are left out.", "A reflectance is a flat surface's at normal incidence, and the colour is that of its mirror reflection in daylight. They and ε are means over polarisations. The film is free-standing and has that mean ε, and the sunlight is AM1.5G. The sphere is far smaller than the wavelength, and a value for a range is a mean over photon energy.", "r²SCAN puts the filled d bands of Au too high, so any transitions from them begin too low, in a true metal by some tenths of an eV.", "The lowest plasmon is taken as the first energy at which ε₁ rises through zero with an ε₂ under 2, or under 5 if that zero is sharp. The strongest peak of energy loss can lie far higher. Over 8 eV ε₁ often grazes zero, so the plasmon can be many eV wide, and another zero could have counted. Its energy hasn't been tested against measurement."], "structure": {"cell": {"a": 7.829, "b": 10.585, "c": 18.475}, "sites": [["Ba", "8i", 0, 0, 0.2058], ["Ba", "16m", 0, 0.1997, 0.4019], ["Au", "8f", 0.25, 0.25, 0.25], ["In", "8g", 0.1854, 0, 0]], "relaxed_in": "r²SCAN", "starting_structure": "a calculated one from the Alexandria database"}, "values": {"unscreened_plasma_energy_of_free_electrons_eV": 2.42, "least_unscreened_plasma_energy_over_polarisations_eV": 1.85, "polarisation_of_plasmon_and_onset": "along a", "lowest_plasmon_eV": 8.65, "interband_onset_eV": null, "reflectance_percent": {"450 nm": 43, "550 nm": 52, "633 nm": 51, "650 nm": 51}, "permittivity_at_633_nm": {"ε1": -3.0, "ε2": 11}, "interband_ε2": {"0.5 eV": 46, "0.75 eV": 42, "1 eV": 29, "1.25 eV": 21, "1.5 eV": 15, "2 eV": 11, "3 eV": 5.4, "5 eV": 4.6}, "plasmonic_quality_−ε1/ε2_at_633_nm": 0.27, "colour_CIELAB": {"L*": 77, "a*": -3, "b*": 8, "C*": 9}, "sunlight_absorbed_by_an_opaque_piece_percent": 45, "daylight_through_a_10_nm_film_percent": 41, "width_of_hyperbolic_range_eV": 0.0, "absorption_of_a_small_sphere_in_water_um2_per_um3": {"400 to 700 nm": 34, "700 to 1350 nm": 7.7}, "mean_interband_ε2_from_800_to_2500_nm": 30}, "ground_state": {"method": "r²SCAN", "program": "dft", "energy_above_hull_meV_per_atom": 7, "magnetic_order": "none"}, "notes_on_the_results": {"notes": ["The free electrons' plasma energy is 2.42 eV (2.9 along a, 2.4 along b and 1.8 along c). The plasmon is given for light polarised along a, where the crystal conducts best. That polarisation's ε₁ first rises through zero at 0.66 eV, but with an ε₂ of 53 that is too damped to count as a plasmon. The lowest zero that is sharp, or has little loss, is the plasmon at 8.65 eV.", "Up to 8 eV, the mean ε₂ of the transitions between bands has a local peak of 6.5 at 4.0 eV. For light polarised along a, the ε₂ of the transitions between bands is already over 1 at 0.3 eV, the lowest energy that is looked at, so no onset is given. A clear window, in which it stays under 1 just above the plasmon, is looked for only where the plasmon lies under 5 eV.", "At 633 nm, by axis, ε is −7.3 + 10i along a, −2.6 + 11i along b and 0.88 + 12i along c. Depending on the polarisation, it reflects 61% along a, 49% along b and 44% along c, a contrast of 17 points.", "Between 0.5 and 5 eV, a small sphere of it in water absorbs with its most prominent peak at 3.07 eV, where its cross-section for each volume is 50 μm² per μm³ and ε is −1.5 + 5.0i for the polarisation that absorbs most. By 5 eV that cross-section has risen further, to 95. The sphere's plasmon needs ε₁ near −3.5 and a small ε₂.", "From 4.02 eV to 4.74 eV, ε₁ is negative for one polarisation and positive for another, and that is the widest of several such stretches. But to count as hyperbolic it has to be larger in size than ε₂ in both, and no such range is 0.05 eV wide. Within that stretch it comes nearest at 4.56 eV, where ε is −1.5 + 5.4i along a, −0.67 + 6.2i along b and 0.75 + 5.1i along c."]}, "run_times": {"this_property": ["r²SCAN single point with independent-particle optics (10 atoms, 189 k-points, 194 bands, k·p interpolation between the k-points): 3.0 min on 4 vCPUs (AMD EPYC)."]}}